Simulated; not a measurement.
{"formula": "Ag3NpS4", "space_group": "P2/c", "property": "relaxed structure and formation energy", "method": {"name": "r²SCAN", "program": "dft", "known_error": "On compounds of Pa to Cm in our tests, with or without rVV10, it missed over 50 measured formation enthalpies by 0.07 to 0.08 eV per atom and 147 volumes by 2.2% on average."}, "notes": ["A learned potential took the relaxation's first steps, and DFT finished it. No distortion of lower symmetry was looked for, except any that an order of spins or orbitals brings, so the crystal may be unstable against one.", "The values with spin–orbit coupling rest on a further run, with no atom moved and the spins started along c. All the others leave it out. With Pa to Cm we haven't tested the coupling's effect on the formation energy against measurement, and it can differ much between functionals and between programs.", "The hull is built from a list of measured and predicted phases of these elements, in the same method. Most of those were relaxed by a learned potential and then loosely by DFT, which in a few left the potential's cell as it was.", "In our tests the cohesive energies of 22 transition metals missed by 0.4 eV per atom on average, and a compound carries its elements' errors in proportion.", "In our tests the cohesive energies of Th to Cm missed by up to 1 eV per atom.", "The states at the Fermi level are averaged over about 0.1 eV.", "A label such as Ag1 counts that element's sites, in the structure's order.", "The formation energy is relative to fcc Ag, α-Np and orthorhombic S₈.", "Our list of phases has no other structure of this formula, so none was compared.", "A partly filled 5f shell has several states in r²SCAN, and a calculation can end in one that is up to 0.1 eV per atom above the lowest, with another gap and another ranking of the magnetic orders.", "The moments on neptunium are the spins alone, without the orbital moment, which opposes the spin and is usually as large or larger. The real moments on neptunium, and their order, may be quite different, or they may vanish.", "Neptunium has no stable isotope, so this crystal is radioactive.", "r²SCAN puts the filled 5f levels of neptunium too high and the empty ones too low, which can close a gap.", "r²SCAN can give a metal moments that are too large, or that the real one lacks, and can choose the wrong order."], "caution": "Some of these results are doubtful; see the notes after them.", "structure": {"cell": {"a": 6.734, "b": 7.671, "c": 6.84, "beta": 113.09}, "sites": [["Ag", "2e", 0, 0.1377, 0.25], ["Ag", "2e", 0, 0.6378, 0.25], ["Ag", "2f", 0.5, 0.3684, 0.25], ["Np", "2f", 0.5, 0.8535, 0.25], ["S", "4g", 0.2474, 0.3817, 0.4886], ["S", "4g", 0.2569, 0.1092, 0.9864]], "relaxed_in": "r²SCAN", "before_relaxation": {"source": "a calculated one from the Alexandria database", "space_group": "P2/c", "cell": {"a": 6.618, "b": 7.701, "c": 6.825, "beta": 111.33}, "sites": [["Ag", "2e", 0, 0.1317, 0.25], ["Ag", "2e", 0, 0.6397, 0.25], ["Ag", "2f", 0.5, 0.3736, 0.25], ["Np", "2f", 0.5, 0.8532, 0.25], ["S", "4g", 0.2425, 0.3774, 0.5079], ["S", "4g", 0.2679, 0.1107, 0.9978]]}}, "values": {"formation_energy_eV_per_atom": -0.747, "energy_above_hull_meV_per_atom": 39, "cohesive_energy_eV_per_atom": 3.85, "band_gap_eV": 0.0, "states_at_fermi_level_per_eV_per_atom": 0.43, "unenhanced_sommerfeld_coefficient_mJ_per_K2_per_mol_of_atoms": 1.02, "density_g_per_cm3": 7.04, "volume_Å3_per_atom": 20.31, "magnetic_order": "antiferromagnetic", "kind_of_order_is_decided_in_this_method": true, "net_moment_μB_per_formula_unit": 0.0, "formation_energy_with_spin_orbit_eV_per_atom": -0.742, "band_gap_with_spin_orbit_eV": 0.0, "states_at_fermi_level_with_spin_orbit_per_eV_per_atom": 0.46, "dimensions_of_bonding": 3, "is_polar": false, "nearest_neighbours_Å": {"Ag–S": 2.61, "Np–S": 2.64}, "neighbours": {"Ag1": "6 S (2 at 2.61, 2 at 2.65 and 2 at 2.96 Å) [AgS₆ octahedron, uneven bonds, angles 85 to 93°]", "Ag2": "6 S (4 at 2.68 and 2 at 2.89 Å) [AgS₆ octahedron, angles 86 to 94°]", "Ag3": "6 S (2 at 2.72, 2 at 2.75 and 2 at 2.78 Å) [AgS₆ octahedron, angles 87 to 94°]", "Np": "6 S (2 at 2.64 and 4 at 2.73 Å) [NpS₆ octahedron, angles 83 to 96°]", "S1": "5 Ag at 2.61 to 2.89 Å and 1 Np at 2.64 Å", "S2": "4 Ag at 2.65 to 2.96 Å and 2 Np at 2.73 Å"}, "shortest_distances_of_other_pairs_Å": {"Ag–Np": 3.72, "Ag–Ag": 3.74}, "lowest_mixture_of_other_formulas": [{"formula": "Ag2S", "space_group": "Cmcm", "share_of_atoms": 0.562, "formation_energy_eV_per_atom": -0.125, "structure_is_from": "the Materials Project"}, {"formula": "NpS3", "space_group": "P2_1/m", "share_of_atoms": 0.312, "formation_energy_eV_per_atom": -1.451, "structure_is_by_analogy": true}, {"formula": "Np3S5", "space_group": "Pnma", "share_of_atoms": 0.125, "formation_energy_eV_per_atom": -2.105, "structure_is_from": "the Materials Project"}], "energy_above_that_mixture_meV_per_atom": 39}, "notes_on_the_results": {"notes": ["Through its 6 S, Ag1 shares edges with 8 Ag and 4 Np, and corners with 4 Ag (Ag–S–Ag 175 to 178°) and 2 Np. Through its 6 S, Ag2 shares edges with 10 Ag and 2 Np, and corners with 2 Ag (Ag–S–Ag 175°) and 4 Np. Through its 6 S, Ag3 shares edges with 8 Ag and 4 Np, and corners with 6 Ag (Ag–S–Ag 175 to 178°). Through its 6 S, Np shares edges with 10 Ag and 2 Np, and corners with 6 Ag.", "In its magnetic order, a distortion shifts atoms by up to 0.02 Å, which is averaged out in the structure that is given."]}, "run_times": {"relaxation_and_ground_state": ["The learned potential PET-OMat, first guess at the structure, which DFT may not use (16 atoms): 7 s on 4 vCPUs (AMD EPYC).", "r²SCAN single point (16 atoms, 36 k-points, spin-polarised): 3.3 min on 4 vCPUs (Intel Xeon).", "r²SCAN single point, 26 runs: from 27 s (16 atoms, 120 k-points, light settings) to 27 min (32 atoms, 60 k-points, spin-polarised, light settings) on 16 vCPUs, summing to 2.1 h.", "r²SCAN single point, 2 runs (32 atoms, spin-polarised): 13 min (60 k-points, light settings) and 46 min (150 k-points) on 32 vCPUs (Intel Xeon).", "r²SCAN relaxation (16 atoms, 120 k-points, spin-polarised, 9 steps): 11 min on 16 vCPUs (Intel Xeon).", "r²SCAN relaxation (32 atoms, 75 k-points, spin-polarised, 9 steps): 1.9 h on 32 vCPUs (Intel Xeon).", "r²SCAN relaxation, with its SCF unconverged (32 atoms, 75 k-points, spin-polarised): 18 min on 16 vCPUs (Intel Xeon).", "r²SCAN single point with band energies, with its SCF unconverged (32 atoms, 150 k-points, bands at 200 k-points, spin-polarised): 54 min on 16 vCPUs (Intel Xeon).", "r²SCAN single point with band energies (32 atoms, 150 k-points, bands at 200 k-points, spin-polarised): 75 min on 32 vCPUs (Intel Xeon).", "r²SCAN single point with density of states (32 atoms, 32 k-points, 256-point k-mesh for the density of states, spin-polarised): 37 min on 16 vCPUs (Intel Xeon).", "r²SCAN+SOC single point with density of states, with its SCF unconverged (32 atoms, 32 k-points, 256-point k-mesh for the density of states): 1.7 h on 16 vCPUs (Intel Xeon).", "r²SCAN+SOC single point with density of states (32 atoms, 32 k-points, 256-point k-mesh for the density of states): 1.8 h on 32 vCPUs (Intel Xeon).", "Together these used 284 vCPU-hours."]}}